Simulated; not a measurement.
{"formula": "ZrCuGa", "space_group": "Imm2", "property": "orbital make-up of the electronic states", "method": {"name": "r²SCAN, with Löwdin's projections of the states", "program": "our DFT code", "known_error": "In our tests on 61 crystals, our DFT code and VASP agreed within 0.05 eV on a centre and 1 point on a share nine times in ten, but another choice of orbitals often changes a share by 10 to 60% of itself, and typically moves a centre by 0.1 eV, or by 0.3 for an early metal's d and 0.7 for a metal's p."}, "notes": ["Our DFT code projects the states on free atoms' orbitals, made orthogonal by Löwdin's method, and our own script averages over energy, so counts and shares are approximate.", "A shell's centre is the mean energy of the middle 80% of its filled states, over all its element's atoms, and its marks are the means around their 10% and 90% points. Its count includes its share of the bonds, so a formally empty shell has one too.", "Energies are from the Fermi level, and states are counted down to −12 eV, or −17 for Zr 4d, Ga 4s and Ga 4p. A shell may have gaps between its marks, so its centre is a mean and needn't be a level. Weight in a distant band can pull a mark far out, and the centre too.", "Densities of states are of both spins, and are converged to about 5%, except beside narrow peaks and in dips. Those at the Fermi level are averaged over about 0.1 eV, so beside a steep edge they take in its tail.", "The rest of the states lies in shells that aren't named, such as most elements' outer s, or in no orbital, as between the atoms. Most metals' empty p shells aren't projected on, so their neighbours' counts and shares take in part of that weight."], "structure": {"cell": {"a": 4.172, "b": 6.492, "c": 7.252}, "sites": [["Zr", "2a", 0, 0, 0], ["Zr", "2b", 0, 0.5, 0.0459], ["Cu", "4d", 0, 0.21, 0.355], ["Ga", "4d", 0, 0.2717, 0.6867]], "relaxed_in": "r²SCAN", "starting_structure": "a calculated one from the Alexandria database"}, "values": {"filled_shells": {"Zr 4d": {"electrons_per_atom": 3.1, "centre_eV": -1.96, "lower_mark_eV": -5.6, "upper_mark_eV": -0.2}, "Cu 3d": {"electrons_per_atom": 9.6, "centre_eV": -3.4, "lower_mark_eV": -4.1, "upper_mark_eV": -2.4}, "Ga 4s": {"electrons_per_atom": 1.2, "centre_eV": -6.78, "lower_mark_eV": -8.6, "upper_mark_eV": -2.6}, "Ga 4p": {"electrons_per_atom": 2.6, "centre_eV": -2.59, "lower_mark_eV": -5.7, "upper_mark_eV": -0.7}}, "states_at_the_fermi_level_per_eV_per_atom": 0.54, "mean_states_per_eV_per_atom_in_ranges_from_the_fermi_level": {"−1.5 to 0 eV": 0.67, "−0.3 to 0 eV": 0.7, "0 to 0.3 eV": 0.55, "0 to 1.5 eV": 0.41}, "shares_at_the_fermi_level_percent": {"Zr 4d": 69, "Ga 4p": 14, "Cu 3d": 8, "Ga 4s": 1, "the rest": 9}, "states_at_the_fermi_level_per_eV_per_atom_of_its_element": {"Zr 4d": 1.12, "Cu 3d": 0.14, "Ga 4s": 0.012, "Ga 4p": 0.22}}, "ground_state": {"method": "r²SCAN", "program": "our DFT code", "energy_above_hull_meV_per_atom": 7, "magnetic_order": "none"}, "notes_on_the_results": {"notes": ["Within 1.5 eV of the Fermi level the density of states, per eV and atom and averaged over about 0.1 eV, is highest (0.79) at −1.10 eV. It stays above half of that from −2.08 to +0.42 eV, which reaches beyond those 1.5 eV. Within 1.5 eV of the Fermi level it is lowest (0.30) at +0.90 eV.", "The remaining notes are on the crystal's structure and ground state.", "The crystal lies 7 meV per atom above another structure of this formula, one built by analogy with a form of ZrAuGa, in space group P-6m2."]}, "run_times": {"this_property": ["Our DFT code, r²SCAN single point with density of states (6 atoms, 10×10×10 k-mesh, 18×18×18 k-mesh for the density of states): 34 s on 16 vCPUs (AMD EPYC)."]}}